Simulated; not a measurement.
{"formula": "Mg2ZnS3", "space_group": "Cc", "property": "point defect", "of": {"defect": "S vacancy", "site": ["S", "4a", 0.3816, 0.0777, 0.1346]}, "method": {"name": "HSE06 supercell at one k-point, with the atoms held where r²SCAN left them after a search in PBEsol, and corrected for its size", "program": "VASP 6.6.1, with our DFT code for the band gap and the permittivities, and pydefect 0.10.1 for the correction", "known_error": "Seven anion vacancies' levels were 0.5 eV from measured ones on average."}, "notes": ["Charges from +2 to −2 were calculated, in a supercell of 48 atoms whose images lie 10.4 Å apart. There, at one mean-value k-point, away from Γ, VASP relaxed 15 defect structures with PBEsol, and then, with r²SCAN, the best at each charge that the defect held. A relaxation stops, often at its first step in the second functional, once it is predicted to gain under 4 meV more in the first or 8 meV in the second, and that gain is counted. One that runs out of steps may have up to 50 meV left. The size correction (after Kumagai and Oba) uses a static permittivity of 7.0. Of three sites it is on the one that is lowest at a charge of +2, by 0.28 and 0.30 eV in PBEsol. Its other charges were started only there, and on another site its levels may differ.", "The remaining notes are on the crystal's structure and ground state.", "The gap in r²SCAN is typically 20 to 30% too narrow, by our tests."], "caution": "Some of these results are doubtful; see the notes after them.", "structure": {"cell": {"a": 6.821, "b": 11.833, "c": 6.811, "beta": 109.32}, "sites": [["Mg", "4a", 0, 0.0836, 0], ["Mg", "4a", 0.001, 0.2529, 0.5003], ["Zn", "4a", 0.0017, 0.4187, 0.0016], ["S", "4a", 0.3662, 0.4156, 0.1202], ["S", "4a", 0.3795, 0.2439, 0.6211], ["S", "4a", 0.3816, 0.0777, 0.1346]], "relaxed_in": "r²SCAN", "starting_structure": "a calculated one from the Alexandria database"}, "values": {"host_band_gap_eV": 4.1, "stable_charges": [2, 0, -1, -2], "transition_levels": [{"charges": "+2/0", "above_valence_band_eV": 2.2, "below_conduction_band_eV": 1.89}, {"charges": "0/-1", "above_valence_band_eV": 3.79, "below_conduction_band_eV": 0.31}, {"charges": "-1/-2", "above_valence_band_eV": 3.98, "below_conduction_band_eV": 0.12}]}, "ground_state": {"method": "r²SCAN", "program": "our DFT code", "energy_above_hull_meV_per_atom": 31, "magnetic_order": "none"}, "notes_on_the_results": {"notes": ["VASP then ran HSE06 on five of the defect's structures and on the perfect cell, with the atoms held. Those are the states that were stable in r²SCAN or might become so, and the hybrid hasn't tested any other charge. The valence-band top is the perfect cell's highest level, moved by r²SCAN's step from its k-point to the true top, and the gap of 4.1 eV is HSE06's by our DFT code.", "As the Fermi level rises through the gap, the defect's charge goes from +2 to 0, then −1, then −2. (+2/0) lies 2.20 eV above the valence-band top and 1.89 eV below the conduction-band bottom. It takes more than one electron at once (negative U), and there the charge +1 lies 0.13 eV higher. (0/−1) lies 3.79 eV above the valence-band top and 0.31 eV below the conduction-band bottom. (−1/−2) lies 3.98 eV above the valence-band top and 0.12 eV below the conduction-band bottom.", "Counting from the valence-band top, the study from r²SCAN's energies, in the same gap, has (+2/0) at 2.20 eV; (0/−1) at 3.72 eV; (−1/−2) at 3.97 eV.", "At a charge of +2, its 2 nearest Zn (at first 2.35 Å away) move about 0.65 Å outwards, and its 2 nearest Mg (at first 2.45 Å away) move about 0.6 Å outwards. At a charge of 0, its 2 nearest Zn (at first 2.35 Å away) move about 0.4 Å inwards, and its 2 nearest Mg (at first 2.45 Å away) move about 0.15 Å inwards. At a charge of −1, with one unpaired electron and 56% of the atoms' spin on two Zn, its 2 nearest Zn (at first 2.35 Å away) move about 0.4 Å inwards, and its 2 nearest Mg (at first 2.45 Å away) move about 0.4 Å inwards. At a charge of −2, its 2 nearest Zn (at first 2.35 Å away) move about 0.45 Å inwards, and its 2 nearest Mg (at first 2.45 Å away) move about 0.35 Å inwards.", "That near the conduction-band bottom, and at so high a charge, (−1/−2) may not lie in the gap at all, given the error of the correction for the cell's size.", "The charge −1 is stable by only 0.09 eV, which is within this method's error, so it may not be stable at all. HSE06 often makes so wide a gap too narrow, by a few tenths of an eV or, in the widest, by over 2 eV, so levels may lie further from one edge or both than is given, and one just inside the true gap may be missed."]}, "run_times": {"this_property": ["Our DFT code, r²SCAN single point (12 atoms, 36 k-points): 10 s on 4 vCPUs (Intel Xeon Platinum 8488C).", "Our DFT code, HSE06 single point with band energies (12 atoms, 3×3×3 k-mesh, bands at 2 k-points): 57 s on 16 vCPUs (AMD EPYC).", "Our DFT code, r²SCAN single point with band energies (12 atoms, 80 k-points, bands at 4 k-points): 16 s on 4 vCPUs (Intel Xeon 6975P-C).", "Our DFT code, r²SCAN DFPT Γ-point phonons, permittivity and Born charges with their ground state (12 atoms, 36 k-points, further k-points of its own for the field's response): 44 s on 16 vCPUs (AMD EPYC).", "pydefect, finite-size charge corrections, 20 runs: 2 to 3 s each on 4 vCPUs, summing to 45 s.", "Its runs, timed or not, include those on the perfect crystal, and the semilocal search for the defect's structures."]}}